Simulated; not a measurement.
{"formula": "Nd3UO6Cl3", "space_group": "P6_3/m", "property": "refractive index and optical absorption", "method": {"name": "r²SCAN by independent particles, moved to HSE06's gap, without excitons, local fields, phonons or spin–orbit coupling", "program": "our DFT code", "known_error": "We have no test with 4f electrons held in the core, and in our tests on 54 other crystals with direct gaps over 1.2 eV, it missed the refractive index measured below the gap by 3% on average."}, "notes": ["The onsets share the error of HSE06's gap. In our three tests on gaps that end in an empty f level, HSE06 without spin–orbit coupling lay 0 to 1.1 eV above the measured optical gap.", "The remaining notes are on the crystal's structure and ground state.", "Nd is calculated as trivalent, with its 4f electrons held in the core, so their moment and levels are left out. Its PAW file is pslibrary's, regenerated with an added f projector that was set by agreement with VASP.", "Where empty 5f levels set the gap, that in r²SCAN can be far narrower than a hybrid functional's, and we haven't tested it against measurement.", "With spin–orbit coupling a gap in r²SCAN is usually too narrow, so it needn't be nearer the real one than the gap without.", "The ground state's values with spin–orbit coupling are our DFT code's without it, plus the changes that VASP finds in r²SCAN, since our DFT code can't add it with our PAW files that hold 4f electrons in the core."], "caution": "The crystal's structure or ground state is in some doubt; see the notes after the results.", "structure": {"cell": {"a": 9.412, "c": 5.552}, "sites": [["Nd", "6h", 0.4047, 0.0905, 0.25], ["U", "2c", "1/3", "2/3", 0.25], ["O", "12i", 0.151, 0.5164, 0.006], ["Cl", "6h", 0.0587, 0.8104, 0.25]], "relaxed_in": "r²SCAN", "starting_structure": "a calculated one from the Materials Project"}, "values": {"refractive_index_at_long_wavelengths": 2.11, "electronic_permittivity": 4.44, "refractive_index_at_589_nm": 2.17, "refractive_index_at_589_nm_by_polarisation": {"across c": 2.15, "along c": 2.2}, "birefringence_at_long_wavelengths": 0.039, "birefringence_at_589_nm": 0.045, "abbe_number": 24, "onset_of_direct_absorption_at_1_per_μm_eV": 3.3, "onset_above_band_gap_eV": 0.31, "onset_of_direct_absorption_at_10_per_μm_eV": 4.3, "direct_absorption_at_589_nm_per_μm": 0, "efficiency_of_an_ideal_solar_cell_0.5_μm_thick_by_direct_absorption_percent": 2.1}, "ground_state": {"method": "r²SCAN", "program": "our DFT code", "energy_above_hull_meV_per_atom": 0, "magnetic_order_without_4f_moments": "none"}, "notes_on_the_results": {"notes": ["Every transition is moved up by 1.29 eV, which makes the least direct gap 3.00 eV, as in HSE06. That is also its band gap.", "The transition across r²SCAN's least direct gap, at Γ, is forbidden or nearly so: its Kane energy 2|p|²/m is under 0.01 eV. The first transition at that point whose mean Kane energy is 1 eV or more lies 2.61 eV higher.", "Direct absorption that is under 1 per μm, but can still matter in a thick piece, begins at the least direct gap of 3.00 eV.", "Some polarisation reaches 1 per μm at 3.21 eV, and at 3.68 eV all of them do, a spread of 0.48 eV. By axis, it is first reached at 3.68 eV across c and 3.21 eV along c.", "Up to 10 eV, the mean ε₂, smoothed, has peaks of 0.39 at 3.5 eV, 2.7 at 4.6 eV, 4.0 at 5.7 eV and 7.2 at 9.1 eV.", "Sunlight (AM1.5G) offers 1.9 mA/cm² above the band gap of 3.00 eV, of which a film 500 nm thick on a mirror, with no reflection at its front, absorbs 0.9. With only the radiative loss of a perfect absorber with that gap, a film's efficiency would be 2.1%.", "With an empty 5f shell, the real absorption can begin far under HSE06's gap. UO₃'s begins about 1 eV under it (Wei et al., Chem. Sci. 16, 6744, 2025), and uranyl salts absorb from 2.5 eV (Skrodzki et al., Sci. Rep. 8, 11629, 2018), though our HSE06 gives UO₂F₂ a gap of 5.0 eV. If p, d or f levels of uranium form a band edge, spin–orbit coupling mixes them, which can brighten a weak or forbidden transition, though not one that parity forbids, and can shrink the spread between polarisations. The 4f electrons of Nd are held in the core, so every transition from or to them is missing, and the real crystal can absorb light below these onsets. r²SCAN misplaces the f levels of uranium, so the transitions from or to them are unreliable.", "Spin–orbit coupling, which is left out, narrows the least direct gap by an estimated 0.27 eV, and may move the onsets by as much. The Abbe number would be lower, with the edge so near to blue light.", "The remaining notes are on the crystal's structure and ground state.", "The ground state's band edges weren't searched for again with spin–orbit coupling, so its gap with that may be too wide."]}, "run_times": {"this_property": ["Our DFT code, HSE06 single point with band energies (26 atoms, 36 k-points, bands at 2 k-points): 4.7 min on 16 vCPUs (AMD EPYC).", "Our DFT code, r²SCAN single point with independent-particle optics, 2 runs (26 atoms, 45 k-points): 31 s (1 k-point for the optics, 93 empty bands) and 20 min (141 empty bands) on 4 vCPUs (AMD EPYC).", "Together these used 2.6 vCPU-hours."]}}